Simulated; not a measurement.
{"material": "Hf0.5Zr0.5O2 with Er on 6.25% of the cation sites and compensating vacancies on 1.56% of the O sites, as a (001) film at -2% biaxial strain", "series": ["Hf0.5Zr0.5O2 with 2 X on cation sites and 1 anion vacancy, in a cell of 32 formula units, as a (001) film at -2% strain: the element X changes", "Hf0.5Zr0.5O2 with 2 Er on cation sites and 1 anion vacancy, in a cell of 32 formula units, as a (001) film: the strain changes", "Fluorite oxides with 2 Er on cation sites and 1 anion vacancy, in a cell of 32 formula units, as a (001) film at -2% strain: the host changes"], "method": "Plane-wave PAW DFT in our DFT code, with static nuclei, in a neutral periodic cell of 32 formula units, Hf15Zr15Er2O63. Structures were searched with the learned potential PET-MAD, which also proposed the steps, and relaxed on r²SCAN+rVV10's forces at the k-point (¼, ¼, ¼). Values in r²SCAN, PBEsol and LDA are each relaxed again in that functional, on its own lattice, and HSE06's are single points on the r²SCAN+rVV10 structures. Energies, gaps and charges are taken on four k-points that include Γ, after a search for lower electronic states, which also tries spin in the main method, and in the others if the gap is narrow. A gap is between the last filled and the first empty level there, a defect's included. The smooth cutoff is centred at 570 eV, or 510 eV in HSE06. The film is a bulk cell with no surfaces, whose plane is held at this strain from the same composition's stress-free polar phase (positive is tensile). It can stretch and shear out of that plane. The polar phase's long axis is a, its polar and spacer layers alternate along b, and its polar axis is c. Space groups are those of the pure oxides. The starting state was tested for a plateau by relaxing its atoms further, towards 0.001 eV/Å, and then its cell if they moved, and any fall of over 0.5 meV per formula unit was kept. The reversed states and any minimum on a route weren't tested so. The cations are in one fixed quasi-random arrangement. The 4f shell of Er is held in the core. Coordinations are Hoppe's effective ones, with their weighted bond lengths. The dopants' and vacancies' sites aren't searched again in the reversed state, so it can differ in energy. Uniform reversal is a climbing elastic band on which the rows of anions along c are held in step, as is the ions' net shift along a and b. The atoms are otherwise free. A barrier is its top over the starting state. That top wasn't tested for a second unstable direction, so a lower way may lie beside it. The polarisation is half the charge that a reversal moves along c, by Berry phases. Those phases, and the images' and the reversed state's energies, are at (¼, ¼, ¼). The steepest slope is the field along c at which the band's own path would run downhill throughout. Nothing is relaxed in a field, so it only estimates the intrinsic coercive field. Real films switch by nuclei and moving walls, at lower fields. The free path holds no atoms, and its barrier depends on the cell's size. It was searched with PET-MAD, on which its way between the saddles rests. The other methods have only the saddle that is highest in the main one.", "known_errors": ["The checks against measurements give mean differences, for r²SCAN+rVV10 unless another method is named. Our marks were set beforehand. A value's is in brackets, and changes between compositions or stresses have to be within 50% of their size, with 80% going the right way.", "The polarisation by the tetragonal route, against spontaneous ones inferred from Y-doped HfO2 films: 12% off on 3 values (mark 20%). This met our marks.", "That polarisation, against √3 times the remanent one of (111) HfO2 films with Ce, Y or Zr: 2.1 times as large on 5 values (mark 20%); the changes are 46% off; 2 of 2 go the right way. This missed our marks. A remanent value counts only the part of a film that is polar and switches.", "The steepest slope of a uniform reversal's energy against its polarisation, on the route where it's least, against the coercive fields along c of (111) HfO2 films with Ce, Y or Zr: 7.7 times as large on 5 values (mark 50%). This missed our marks. Films switch by nuclei and moving walls.", "Barriers have no measured values. Other dopants weren't checked, nor the effects of vacancies or strain.", "VASP's r²SCAN+rVV10 differs by 4% on 22 barriers (of 74 meV per formula unit on average).", "In undoped crystals, on 24 barriers (of 106 meV per formula unit on average), the differences from the RPA are 5% for r²SCAN+rVV10, 7% for r²SCAN, 5% for PBEsol, 9% for LDA and 12% for HSE06.", "The free path is searched twice, the second time harder, and the lower sound one is kept. ", "Our DFT code warns that the Berry phases' mesh is coarse, but 2×2×4 k-points changed 15 polarisations by 0.3% at most.", "Another quasi-random arrangement of the dopants changed 48 uniform barriers by 11% on average, and 37 meV per formula unit at most."], "doubts": ["Some of these results are doubtful; see the notes after them."], "starting_state": {"r²SCAN+rVV10": {"a_b_c_A": [5.155, 4.953, 5.159], "angles_deg": [89.6, 90.0, 90.0], "volume_per_cation_site_A3": 32.94, "by_element": {"Er": {"coordination": 6.4, "bond_A": 2.231, "bader_charge_e": 2.19}, "Hf": {"coordination": 6.7, "bond_A": 2.115, "bader_charge_e": 2.72}, "Zr": {"coordination": 6.7, "bond_A": 2.127, "bader_charge_e": 2.68}, "O": {"coordination": 3.4, "bond_A": 2.124, "bader_charge_e": -1.36}}, "mean_anion_shifts_from_fluorite_A": {"tetragonal_along_a": 0.331, "polar_along_c": 0.285, "antipolar_along_c": 0.282}, "mean_stress_in_the_plane_GPa": -9.7}, "gap_eV": {"r²SCAN+rVV10": 3.78, "HSE06": 4.9}}, "uniform_reversal": {"by the tetragonal structure": {"motion": "The threefold oxygens go back through their fluorite sites, and the same layers end polar.", "barrier_meV_per_formula_unit": {"r²SCAN+rVV10": 44.7, "r²SCAN": 45.2, "PBEsol": 41.2, "LDA": 35.7, "HSE06": 41.7}, "polarisation_uC_per_cm2": {"r²SCAN+rVV10": 54.4, "r²SCAN": 53.2, "PBEsol": 54.8, "LDA": 55.7}, "steepest_slope_as_a_field_there_and_back_MV_per_cm": {"r²SCAN+rVV10": [10.5, 8.0], "r²SCAN": [10.7, 8.0], "PBEsol": [9.8, 7.4], "LDA": [8.8, 7.9]}, "reversed_state's_energy_meV_per_formula_unit": {"r²SCAN+rVV10": 16.4, "r²SCAN": 16.3, "PBEsol": 15.1, "LDA": 14.6}, "r²SCAN+rVV10": {"tetragonal_minimum": "yes", "anions'_mean_travel_against_the_cations_A": 0.559, "effective_charge_of_an_anion_over_that_travel_e": -2.03, "images": {"charge_switched_uC_per_cm2": [0.0, 6.7, 13.7, 21.2, 28.4, 40.7, 52.6, 64.7, 74.5, 82.4, 93.3, 101.9, 108.9], "energy_meV_per_formula_unit": [0.0, 6.8, 21.6, 34.7, 39.0, 29.8, 20.9, 29.1, 40.5, 44.4, 36.3, 22.6, 16.4], "largest_force_left_eV_per_A": 0.04}}, "top": {"r²SCAN+rVV10": {"a_b_c_A": [5.155, 4.953, 5.154], "angles_deg": [91.1, 90.2, 90.0], "volume_per_cation_site_A3": 32.9, "by_element": {"Er": {"coordination": 6.9, "bond_A": 2.246, "bader_charge_e": 2.2}, "Hf": {"coordination": 6.5, "bond_A": 2.113, "bader_charge_e": 2.73}, "Zr": {"coordination": 6.6, "bond_A": 2.131, "bader_charge_e": 2.69}, "O": {"coordination": 3.4, "bond_A": 2.128, "bader_charge_e": -1.36}}, "mean_anion_shifts_from_fluorite_A": {"tetragonal_along_a": 0.265, "polar_along_c": -0.131, "antipolar_along_c": -0.107}, "mean_stress_in_the_plane_GPa": -9.8}, "gap_eV": {"r²SCAN+rVV10": 4.17, "HSE06": 5.3}}}, "with the layers changing roles": {"motion": "The spacer layers turn polar as the polar ones turn into spacers. Halfway is the Pbcn structure, or the tetragonal one where the antipolar shift vanishes.", "barrier_meV_per_formula_unit": {"r²SCAN+rVV10": 52.8, "r²SCAN": 53.0, "PBEsol": 48.7, "LDA": 43.9, "HSE06": 48.6}, "polarisation_uC_per_cm2": {"r²SCAN+rVV10": 54.8, "r²SCAN": 53.2, "PBEsol": 54.7, "LDA": 55.8}, "steepest_slope_as_a_field_there_and_back_MV_per_cm": {"r²SCAN+rVV10": [10.8, 8.7], "r²SCAN": [10.9, 8.6], "PBEsol": [10.1, 7.9], "LDA": [9.0, 7.3]}, "reversed_state's_energy_meV_per_formula_unit": {"r²SCAN+rVV10": 22.0, "r²SCAN": 21.6, "PBEsol": 21.9, "LDA": 22.8}, "antipolar_shift_near_halfway_A": {"r²SCAN+rVV10": 0.01, "r²SCAN": 0.01, "PBEsol": 0.0, "LDA": 0.01}, "r²SCAN+rVV10": {"anions'_mean_travel_against_the_cations_A": 0.562, "effective_charge_of_an_anion_over_that_travel_e": -2.04, "images": {"charge_switched_uC_per_cm2": [0.0, 8.6, 15.7, 22.0, 29.2, 37.6, 45.8, 54.8, 64.6, 74.2, 82.0, 97.4, 109.5], "energy_meV_per_formula_unit": [0.0, 10.3, 25.9, 36.8, 41.6, 37.9, 30.4, 27.0, 35.5, 48.2, 52.8, 37.9, 22.0], "largest_force_left_eV_per_A": 0.03}}, "top": {"r²SCAN+rVV10": {"a_b_c_A": [5.155, 4.953, 5.153], "angles_deg": [90.1, 90.6, 90.0], "volume_per_cation_site_A3": 32.89, "by_element": {"Er": {"coordination": 6.8, "bond_A": 2.245, "bader_charge_e": 2.2}, "Hf": {"coordination": 6.5, "bond_A": 2.113, "bader_charge_e": 2.73}, "Zr": {"coordination": 6.6, "bond_A": 2.129, "bader_charge_e": 2.69}, "O": {"coordination": 3.3, "bond_A": 2.126, "bader_charge_e": -1.36}}, "mean_anion_shifts_from_fluorite_A": {"tetragonal_along_a": 0.266, "polar_along_c": -0.127, "antipolar_along_c": 0.117}, "mean_stress_in_the_plane_GPa": -10.1}, "gap_eV": {"r²SCAN+rVV10": 4.06, "HSE06": 5.18}}}, "across the cation planes": {"motion": "The threefold oxygens go on through a plane of cations, by the Pbcm structure. That moves charge the opposite way to the other two routes.", "barrier_meV_per_formula_unit": {"r²SCAN+rVV10": 133.4, "r²SCAN": 144.1, "PBEsol": 133.0, "LDA": 131.7, "HSE06": 157.4}, "polarisation_uC_per_cm2": {"r²SCAN+rVV10": 65.7, "r²SCAN": 66.5, "PBEsol": 65.9, "LDA": 66.9}, "steepest_slope_as_a_field_there_and_back_MV_per_cm": {"r²SCAN+rVV10": [18.5, 17.5], "r²SCAN": [19.0, 18.2], "PBEsol": [18.8, 18.1], "LDA": [19.9, 18.5]}, "reversed_state's_energy_meV_per_formula_unit": {"r²SCAN+rVV10": 2.6, "r²SCAN": 2.7, "PBEsol": 2.4, "LDA": 2.3}, "r²SCAN+rVV10": {"anions'_mean_travel_against_the_cations_A": 0.698, "effective_charge_of_an_anion_over_that_travel_e": -1.97, "images": {"charge_switched_uC_per_cm2": [0.0, 6.9, 16.5, 28.4, 40.9, 55.7, 71.1, 79.4, 101.3, 122.7, 131.4], "energy_meV_per_formula_unit": [0.0, 7.2, 37.6, 81.8, 117.9, 133.1, 118.3, 122.0, 83.3, 12.8, 2.6], "largest_force_left_eV_per_A": 0.08}}, "top": {"r²SCAN+rVV10": {"a_b_c_A": [5.155, 4.953, 5.115], "volume_per_cation_site_A3": 32.65, "by_element": {"Er": {"coordination": 6.1, "bond_A": 2.234, "bader_charge_e": 2.19}, "Hf": {"coordination": 6.3, "bond_A": 2.109, "bader_charge_e": 2.71}, "Zr": {"coordination": 6.3, "bond_A": 2.123, "bader_charge_e": 2.67}, "O": {"coordination": 3.2, "bond_A": 2.112, "bader_charge_e": -1.35}}, "mean_anion_shifts_from_fluorite_A": {"tetragonal_along_a": 0.378, "polar_along_c": 0.579, "antipolar_along_c": 0.586}, "mean_stress_in_the_plane_GPa": -5.7}, "gap_eV": {"r²SCAN+rVV10": 3.55, "HSE06": 4.66}}}}, "easiest_uniform_route": {"r²SCAN+rVV10": "by the tetragonal structure", "r²SCAN": "by the tetragonal structure", "PBEsol": "by the tetragonal structure", "LDA": "by the tetragonal structure", "HSE06": "by the tetragonal structure"}, "lowest_free_path_found": {"search": "PET-MAD relaxed 14 paths, towards 3 reversed states. The one that was kept, by its r²SCAN+rVV10 top, began as the route across the cation planes, taken by single rows of oxygen. It has 9 high summits in PET-MAD, of which r²SCAN+rVV10 refined 1.", "barrier_meV_per_formula_unit": {"r²SCAN+rVV10": 29.2, "r²SCAN": 28.5, "PBEsol": 27.3, "LDA": 30.9, "HSE06": 31.1}, "PET-MAD": {"deepest_well_on_the_way_under_both_polar_states_meV_per_formula_unit": 31}, "r²SCAN+rVV10": {"barrier_eV_per_cell": 0.93, "barrier_over_the_lowest_uniform_one": 0.65, "rows_of_oxygen_at_the_top": {"under a fifth of the way": 0, "on their way": 3, "over four fifths of the way": 5}}, "top": {"r²SCAN+rVV10": {"a_b_c_A": [5.155, 4.953, 5.185], "angles_deg": [92.5, 90.2, 90.0], "volume_per_cation_site_A3": 33.07, "by_element": {"Er": {"coordination": 6.4, "bond_A": 2.23, "bader_charge_e": 2.19}, "Hf": {"coordination": 6.5, "bond_A": 2.108, "bader_charge_e": 2.71}, "Zr": {"coordination": 6.6, "bond_A": 2.126, "bader_charge_e": 2.68}, "O": {"coordination": 3.3, "bond_A": 2.118, "bader_charge_e": -1.35}}, "mean_anion_shifts_from_fluorite_A": {"tetragonal_along_a": 0.298, "polar_along_c": 0.867, "antipolar_along_c": 0.863}, "mean_stress_in_the_plane_GPa": -8.9}, "gap_eV": {"r²SCAN+rVV10": 3.99, "HSE06": 5.12}}}, "changes": {"from": "Hf0.5Zr0.5O2 with Er on 6.25% of the cation sites and compensating vacancies on 1.56% of the O sites, as a (001) film at 0% biaxial strain", "the barrier to uniform reversal by the tetragonal structure, in meV per formula unit": {"r²SCAN+rVV10": -2.6, "r²SCAN": -4.8, "PBEsol": -4.4, "LDA": -5.0, "HSE06": -4.1, "methods_agree_on_the_sign": "yes"}, "the barrier to uniform reversal with the layers changing roles, in meV per formula unit": {"r²SCAN+rVV10": 2.4, "PBEsol": 0.9, "LDA": -2.3, "HSE06": 1.4, "methods_agree_on_the_sign": "no among these, but there is no value in r²SCAN", "note": "The other case's record lists a doubt on this."}, "the barrier to uniform reversal across the cation planes, in meV per formula unit": {"r²SCAN+rVV10": -17.0, "r²SCAN": -18.1, "PBEsol": -19.6, "LDA": -18.6, "HSE06": -22.7, "methods_agree_on_the_sign": "yes"}, "the barrier on the lowest free path found, in meV per formula unit": {"r²SCAN+rVV10": -4.6, "r²SCAN": -4.7, "PBEsol": -3.6, "LDA": -2.8, "HSE06": -3.8, "methods_agree_on_the_sign": "yes", "note": "The other case's record lists a doubt on this."}, "the polarisation that reverses by the tetragonal structure, in μC/cm²": {"r²SCAN+rVV10": 5.5, "r²SCAN": 6.0, "PBEsol": 5.3, "LDA": 4.3, "methods_agree_on_the_sign": "yes"}, "the polarisation that reverses across the cation planes, in μC/cm²": {"r²SCAN+rVV10": -0.9, "r²SCAN": -1.2, "PBEsol": -0.5, "LDA": 0.5, "methods_agree_on_the_sign": "no"}}, "r²SCAN+rVV10_structure_at_the_top_by_the_tetragonal_structure": {"cell_A": [[10.311, 0.0, 0.0], [0.0, 9.907, 0.0], [-0.027, -0.189, 10.306]], "fractional_positions": {"Er": "0.9913 0.0059 0.0258; 0.2510 0.5077 0.2801", "Hf": "0.9881 0.0089 0.5303; 0.0048 0.2517 0.7779; 0.9912 0.5034 0.5255; 0.0139 0.7513 0.2757; 0.2376 0.2438 0.5305; 0.2371 0.7413 0.5288; 0.5135 0.2410 0.2845; 0.5025 0.2504 0.7793; 0.5118 0.5109 0.0140; 0.4912 0.5063 0.5248; 0.5105 0.7404 0.2767; 0.7555 0.0107 0.7788; 0.7350 0.2462 0.0340; 0.7378 0.2444 0.5332; 0.7406 0.7542 0.0275", "Zr": "0.0158 0.2462 0.2779; 0.9945 0.5092 0.0289; 0.0060 0.7477 0.7778; 0.2551 0.0020 0.2740; 0.2536 0.0005 0.7722; 0.2378 0.2384 0.0128; 0.2545 0.5056 0.7774; 0.2432 0.7502 0.0241; 0.4945 0.0030 0.0239; 0.4879 0.0054 0.5262; 0.5053 0.7516 0.7710; 0.7639 0.0075 0.2820; 0.7616 0.5048 0.2778; 0.7592 0.5086 0.7759; 0.7419 0.7470 0.5252", "O": "0.1441 0.1239 0.1487; 0.1078 0.1086 0.3971; 0.1374 0.1126 0.6456; 0.1125 0.1242 0.8922; 0.1146 0.3717 0.1332; 0.1577 0.3560 0.3927; 0.0848 0.3589 0.6308; 0.1555 0.3653 0.8787; 0.1404 0.6255 0.1402; 0.1051 0.6189 0.4016; 0.1404 0.6107 0.6475; 0.1090 0.6180 0.8952; 0.1009 0.8680 0.1426; 0.1732 0.8554 0.3793; 0.0847 0.8586 0.6266; 0.1550 0.8643 0.8819; 0.3892 0.1595 0.1452; 0.3588 0.1379 0.4034; 0.3882 0.1339 0.6545; 0.3578 0.1241 0.8968; 0.4169 0.3920 0.3705; 0.3407 0.3861 0.6329; 0.3982 0.3749 0.9086; 0.3976 0.6136 0.1472; 0.3670 0.6461 0.4083; 0.3890 0.6313 0.6525; 0.3631 0.6280 0.9004; 0.3412 0.8985 0.1198; 0.4222 0.9007 0.3623; 0.3381 0.8877 0.6229; 0.4035 0.8844 0.8760; 0.6382 0.1103 0.1510; 0.6127 0.1100 0.4040; 0.6357 0.1184 0.6535; 0.6041 0.1286 0.9008; 0.5765 0.3610 0.1337; 0.6695 0.3527 0.3789; 0.5859 0.3625 0.6347; 0.6534 0.3766 0.8906; 0.6502 0.6139 0.1414; 0.6090 0.6065 0.3931; 0.6403 0.6150 0.6423; 0.6121 0.6278 0.8907; 0.5804 0.8513 0.1242; 0.6672 0.8506 0.3705; 0.5863 0.8619 0.6279; 0.6529 0.8776 0.8886; 0.8826 0.1459 0.1573; 0.8620 0.1401 0.4075; 0.8875 0.1405 0.6527; 0.8514 0.1476 0.8982; 0.8408 0.3954 0.1193; 0.9173 0.3974 0.3687; 0.8360 0.3956 0.6218; 0.9115 0.4005 0.8708; 0.8955 0.6377 0.1546; 0.8593 0.6358 0.4034; 0.8904 0.6377 0.6512; 0.8587 0.6400 0.9046; 0.8367 0.8901 0.1315; 0.9183 0.8956 0.3755; 0.8302 0.9024 0.6176; 0.9010 0.8934 0.8624"}}, "notes_on_the_results": {"doubts": ["In PET-MAD the free path passes through a structure 31 meV per formula unit below both polar states. The barrier that is given counts from the start, and the climb out of that structure is larger."]}, "run_times": ["tighter r²SCAN+rVV10 relaxations of the phases in our DFT code, 6 runs (95 atoms): 57 to 108 s each on 8 vCPUs (AMD EPYC 9755, Intel Xeon).", "one route's r²SCAN+rVV10 relaxations and elastic bands in our DFT code, with starts and steps from PET-MAD, 3 runs (95 atoms): 793 to 1,460 s each on 8 vCPUs (AMD EPYC 9755).", "a search for paths with PET-MAD, and its r²SCAN+rVV10 saddles in our DFT code, 2 runs (95 atoms): 990 to 1,904 s each on 16 vCPUs (AMD EPYC 9755, Intel Xeon 6975P-C).", "r²SCAN+rVV10 single points in our DFT code, with a search for lower electronic states and Bader charges (95 atoms): 1,955 s on 8 vCPUs (AMD EPYC 9755).", "the phases, bands and saddle relaxed again in r²SCAN, in our DFT code, with steps from PET-MAD (95 atoms): 2,843 s on 8 vCPUs (AMD EPYC 9755).", "tighter r²SCAN relaxations of the phases in our DFT code (95 atoms): 363 s on 8 vCPUs (AMD EPYC 9755).", "r²SCAN single points in our DFT code, with a search for lower electronic states (95 atoms): 1,148 s on 8 vCPUs (AMD EPYC 9755).", "the phases, bands and saddle relaxed again in PBEsol, in our DFT code, with steps from PET-MAD (95 atoms): 1,414 s on 8 vCPUs (AMD EPYC 9755).", "tighter PBEsol relaxations of the phases in our DFT code (95 atoms): 252 s on 8 vCPUs (AMD EPYC 9755).", "PBEsol single points in our DFT code, with a search for lower electronic states (95 atoms): 761 s on 8 vCPUs (AMD EPYC 9755).", "the phases, bands and saddle relaxed again in LDA, in our DFT code, with steps from PET-MAD (95 atoms): 1,637 s on 8 vCPUs (AMD EPYC 9755).", "tighter LDA relaxations of the phases in our DFT code (95 atoms): 221 s on 8 vCPUs (AMD EPYC 9755).", "LDA single points in our DFT code, with a search for lower electronic states (95 atoms): 680 s on 8 vCPUs (AMD EPYC 9755).", "HSE06 single points in our DFT code, with a search for lower electronic states (95 atoms): 74 s on one H100.", "r²SCAN+rVV10 single points in our DFT code, with a search for lower electronic states and Berry phases (95 atoms): 2,333 s on 8 vCPUs (AMD EPYC 9755).", "r²SCAN single points in our DFT code, with a search for lower electronic states and Berry phases (95 atoms): 2,817 s on 8 vCPUs (AMD EPYC 9755).", "PBEsol single points in our DFT code, with a search for lower electronic states and Berry phases (95 atoms): 1,567 s on 8 vCPUs (AMD EPYC 9755).", "LDA single points in our DFT code, with a search for lower electronic states and Berry phases (95 atoms): 1,333 s on 8 vCPUs (AMD EPYC 9755)."]}